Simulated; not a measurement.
{"formula": "SrTaO3", "space_group": "Imma", "property": "optical response and colour of a metal", "method": {"name": "r²SCAN", "program": "dft", "known_error": "In our tests on 21 metals, its reflectance near 633 nm missed the measured one by 4 percentage points in the median, but by 19 to 28 in copper, TiN and AuAl₂, and in an earlier test by 38 in VN."}, "notes": ["The spectrum is that of independent particles, without local fields or spin–orbit coupling. The free electrons' damping isn't calculated, but taken as 0.1 eV. The transitions between bands are smeared by 0.1 eV, and their lifetimes, which would smooth peaks and dips, are left out.", "A reflectance is a flat surface's at normal incidence, and the colour is that of its mirror reflection in daylight. They and ε are means over polarisations. The film is free-standing and has that mean ε, and the sunlight is AM1.5G. The sphere is far smaller than the wavelength, and a value for a range is a mean over photon energy. The dip is the lowest clear local minimum from 390 to 750 nm, and its place is only rough.", "The lowest plasmon is taken as the first energy at which ε₁ rises through zero with an ε₂ under 2, or under 5 if that zero is sharp. The strongest peak of energy loss can lie far higher."], "structure": {"cell": {"a": 5.693, "b": 8.045, "c": 5.708}, "sites": [["Sr", "4e", 0, 0.25, 0.4993], ["Ta", "4a", 0, 0, 0], ["O", "4e", 0, 0.25, 0.9712], ["O", "8g", 0.25, 0.0147, 0.25]], "relaxed_in": "r²SCAN", "starting_structure": "a calculated one from the Open Quantum Materials Database"}, "values": {"unscreened_plasma_energy_of_free_electrons_eV": 4.95, "polarisation_of_plasmon_and_onset": "none, as they are those of the mean ε", "lowest_plasmon_eV": 2.18, "interband_onset_eV": null, "width_of_clear_window_above_plasmon_eV": 0.04, "reflectance_percent": {"450 nm": 5, "550 nm": 15, "633 nm": 77, "650 nm": 82}, "permittivity_at_633_nm": {"ε1": -1.6, "ε2": 0.46}, "dip_in_reflectance": {"wavelength_nm": 420, "reflectance_percent": 1}, "interband_ε2": {"0.5 eV": 0.68, "0.75 eV": 0.21, "1 eV": 0.12, "1.25 eV": 0.1, "1.5 eV": 0.09, "2 eV": 0.17, "3 eV": 0.41, "5 eV": 0.45}, "plasmonic_quality_−ε1/ε2_at_633_nm": 3.6, "colour_CIELAB": {"L*": 59, "a*": 37, "b*": 42, "C*": 56}, "sunlight_absorbed_by_an_opaque_piece_percent": 36, "daylight_through_a_10_nm_film_percent": 88, "width_of_hyperbolic_range_eV": 0.0, "absorption_of_a_small_sphere_in_water_um2_per_um3": {"400 to 700 nm": 30, "700 to 1350 nm": 39}, "mean_interband_ε2_from_800_to_2500_nm": 0.18}, "ground_state": {"method": "r²SCAN", "program": "dft", "energy_above_hull_meV_per_atom": 73, "magnetic_order": "none"}, "notes_on_the_results": {"notes": ["The free electrons' plasma energy is 4.95 eV (5.0 along a, 4.9 along b and 5.0 along c). With the transitions between bands, the lowest plasmon lies at 2.18 eV, where the mean ε₁ rises through zero and ε₂, with the free electrons' part, is 1.0. By axis, the lowest plasmons are: 2.22 eV along a, 2.17 eV along b and 2.18 eV along c.", "Up to 8 eV, the mean ε₂ of the transitions between bands has local peaks of 1.5 at 2.4 eV, 0.98 at 4.6 eV and 6.8 at 7.2 eV. It is already over 1 at 0.3 eV, the lowest energy that is looked at, so no onset is given. But it falls under 1 higher up. Counting only energies below 5 eV, it stays there longest from 2.61 eV, and that stretch ends at 5.68 eV. It stays under 1 from the plasmon up to 2.22 eV, which is a clear window of 0.04 eV, less than the transitions are smeared by.", "At 633 nm, depending on the polarisation, it reflects 74% along a, 79% along b and 78% along c, a contrast of 6 points by the unrounded values.", "Between 0.5 and 5 eV, a small sphere of it in water absorbs with its most prominent peak at 1.76 eV, where its cross-section for each volume is 345 μm² per μm³ and ε is −3.5 + 0.53i. The sphere's plasmon needs ε₁ near −3.5 and a small ε₂.", "From 2.40 eV to 2.60 eV, ε₁ is negative for one polarisation and positive for another. But to count as hyperbolic it has to be larger in size than ε₂ in both, and no such range is 0.05 eV wide. Within that stretch it comes nearest at 2.52 eV, where ε is −0.11 + 1.4i along a, 0.23 + 1.5i along b and −0.08 + 1.4i along c."]}, "run_times": {"this_property": ["r²SCAN single point with independent-particle optics (10 atoms, 8×8×8 k-mesh, 105 bands, k·p interpolation between the k-points): 67 s on 4 vCPUs (AMD EPYC)."]}}